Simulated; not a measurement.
{"formula": "GaAsO4", "space_group": "P3_121", "property": "dielectric response", "method": {"name": "r²SCAN perturbation theory, at 0 K", "program": "dft", "known_error": "In our tests against measurements, in r²SCAN, electronic permittivities of main-group and closed-shell compounds were typically 4% too high (65 crystals), and static ones under 20 were 4% off (85, mostly measured at room temperature)."}, "notes": ["The indices and the reflectance, at normal incidence, hold well below the gap and above the vibrations, and the polarisability is by Clausius and Mossotti's relation. A single permittivity is a mean over directions, and the single index and the reflectance follow from the mean electronic permittivity. The principal indices are listed lowest first, and the birefringence is their spread.", "Tensors have x along a and y in the plane of a and b, and a Born tensor is that of the atom at its site's listed position, with a row for each direction of the field. An element's sites are numbered in the structure's order.", "The listed frequencies are harmonic, at Γ and transverse, with each degenerate set given once. Stability away from Γ wasn't calculated.", "The static permittivity is for a cell that keeps its shape, so it leaves out any part from a piezoelectric strain.", "The remaining notes are on the crystal's structure and ground state.", "The gap in r²SCAN is typically 20 to 30% too narrow, by our tests."], "values": {"static_permittivity": 6.0, "electronic_permittivity": 2.91, "ionic_permittivity": 3.08, "refractive_index": 1.71, "principal_refractive_indices": [1.698, 1.698, 1.726], "birefringence": 0.028, "reflectance_below_the_gap": 0.068, "electronic_polarisability_Å3_per_formula_unit": 7.68, "static_permittivity_tensor": [[6.02, 0, 0], [0, 6.02, 0], [0, 0, 5.94]], "electronic_permittivity_tensor": [[2.88, 0, 0], [0, 2.88, 0], [0, 0, 2.98]], "born_charges_e": [{"site": "Ga", "mean": 3.03, "tensor": [[2.65, 0, 0], [0, 3.28, -0.6], [0, 0.46, 3.16]]}, {"site": "As", "mean": 3.6, "tensor": [[3.27, 0, 0], [0, 3.79, -0.69], [0, 0.52, 3.75]]}, {"site": "O1", "mean": -1.66, "tensor": [[-1.22, -0.45, -0.28], [-0.34, -1.95, -0.75], [-0.13, -0.76, -1.81]]}, {"site": "O2", "mean": -1.66, "tensor": [[-1.3, -0.54, -0.31], [-0.51, -2.02, -0.63], [-0.22, -0.71, -1.65]]}], "infrared_active_frequencies_cm-1": [44, 82, 114, 125, 130, 177, 199, 213, 239, 285, 292, 300, 325, 333, 436, 492, 498, 528, 552, 562, 842, 848, 863, 867, 922, 958], "permittivity_that_each_adds": [0.0, 0.2, 0.0, 0.0, 0.01, 0.23, 0.44, 0.33, 0.05, 0.06, 0.39, 0.03, 0.02, 0.21, 0.0, 0.12, 0.24, 0.03, 0.1, 0.0, 0.0, 0.34, 0.07, 0.2, 0.01, 0.0], "other_optical_frequencies_cm-1": [122, 161, 255, 316, 422, 543, 867, 923], "highest_polar_longitudinal_frequency_cm-1": 963}, "structure": {"cell": {"a": 4.999, "c": 11.439}, "sites": [["Ga", "3a", 0.451, 0, "1/3"], ["As", "3b", 0.4491, 0, "5/6"], ["O", "6c", 0.0801, 0.6825, 0.2836], ["O", "6c", 0.1014, 0.7044, 0.7949]], "relaxed_in": "r²SCAN", "starting_structure": "a measured one from the Crystallography Open Database"}, "ground_state": {"method": "r²SCAN", "program": "dft", "energy_above_hull_meV_per_atom": 0, "magnetic_order": "none"}, "notes_on_the_results": {"notes": ["Of the 3.08 that the ions add to the mean permittivity, 0.44 comes from the vibration at 199 cm⁻¹ (kinetic energy 70% O and 26% Ga), 0.39 from that at 292 cm⁻¹ (55% O, 24% Ga and 21% As) and 0.34 from that at 848 cm⁻¹ (86% O and 13% As). The lowest vibration that adds 0.1 or more is at 82 cm⁻¹ (38% As, 32% Ga and 30% O), and adds 0.20. The polar vibrations' mean frequency, weighted by what each adds and taken over inverse squares, is 213 cm⁻¹.", "The lowest optical vibration's kinetic energy is 35% Ga, 33% As and 32% O, and the highest one's 84% O and 15% As."]}, "run_times": {"this_property": ["r²SCAN DFPT Γ-point phonons, permittivity and Born charges with their ground state (18 atoms, 50 k-points, 50-point k-mesh for the density and further k-points of its own for the field's response): 1.8 min on 4 vCPUs (Intel Xeon 6975P-C)."]}}